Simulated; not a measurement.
{"formula": "CsDyS2", "space_group": "P6_3/mmc", "property": "orbital make-up of the electronic states", "method": {"name": "r²SCAN+rVV10, with Löwdin's projections of the states", "program": "our DFT code", "known_error": "In our tests on 61 crystals, our DFT code and VASP agreed within 0.05 eV on a centre and 1 point on a share nine times in ten, but another choice of orbitals often changes a share by 10 to 60% of itself, and typically moves a centre by 0.1 eV, or by 0.3 for an early metal's d and 0.7 for a metal's p."}, "notes": ["Our DFT code projects the states on free atoms' orbitals, made orthogonal by Löwdin's method, and our own script averages over energy, so counts and shares are approximate.", "A shell's centre is the mean energy of the middle 80% of its filled states, over all its element's atoms, and its marks are the means around their 10% and 90% points. Its count includes its share of the bonds, so a formally empty shell has one too.", "Energies are from the valence-band top, and states are counted down to −17 eV. A shell may have gaps between its marks, so its centre is a mean and needn't be a level. Weight in a distant band can pull a mark far out, and the centre too.", "The shares of the highest filled and the lowest empty state are means over any states that are degenerate with them. Those within 0.3 eV can differ, since a flatter band nearby can outweigh that state.", "The rest of the states lies in shells that aren't named, such as most elements' outer s, or in no orbital, as between the atoms. Most metals' empty p shells aren't projected on, so their neighbours' counts and shares take in part of that weight.", "The empty d shell of Cs isn't projected on, so the other atoms' shares take in part of that weight.", "The d shell of Dy is wide enough to take in part of the neighbours' states, so its weight in the filled states can be too high.", "These states are calculated without spin–orbit coupling, which would split Cs 5p.", "The remaining notes are on the crystal's structure and ground state.", "Dy is calculated as trivalent, with its 4f electrons held in the core, so their moment and levels are left out. Its PAW file is pslibrary's, regenerated with an added f projector that was set by agreement with VASP.", "The gap in r²SCAN+rVV10 is usually too narrow, but the 4f levels that are left out, above all Pr's and Tb's, can really lie inside a wide gap, and make the real one narrower still."], "values": {"filled_shells": {"Cs 5p": {"electrons_per_atom": 5.9, "centre_eV": -7.93, "lower_mark_eV": -8.6, "upper_mark_eV": -7.5}, "Dy 5d": {"electrons_per_atom": 1.8, "centre_eV": null, "lower_mark_eV": null, "upper_mark_eV": -1.0}, "S 3p": {"electrons_per_atom": 4.9, "centre_eV": -1.36, "lower_mark_eV": -2.5, "upper_mark_eV": -0.4}}, "shares_within_0.3_eV_of_the_valence_band_top_percent": {"S 3p": 94, "Dy 5d": 2, "the rest": 4}, "shares_within_0.3_eV_of_the_conduction_band_bottom_percent": {"Dy 5d": 61, "S 3p": 6, "the rest": 33}, "shares_of_the_highest_filled_state_percent": {"S 3p": 98, "the rest": 2}, "shares_of_the_lowest_empty_state_percent": {"Dy 5d": 61, "S 3p": 4, "the rest": 35}}, "structure": {"cell": {"a": 4.051, "c": 16.008}, "sites": [["Cs", "2c", "1/3", "2/3", 0.25], ["Dy", "2a", 0, 0, 0], ["S", "4f", "1/3", "2/3", 0.5916]], "relaxed_in": "r²SCAN+rVV10", "starting_structure": "a calculated one from the Materials Project"}, "ground_state": {"method": "r²SCAN+rVV10", "program": "our DFT code", "energy_above_hull_meV_per_atom": 0, "magnetic_order_without_4f_moments": "none"}, "notes_on_the_results": {"notes": ["Part of Dy 5d lies far down, among the s bands, which pull its lower mark down to −11.2 eV, and can pull its centre too, which comes out at −2.82 eV, so neither is given as a value.", "The highest energy at which Cs 5p holds most of the states is −7.43 eV, and the next band begins 4.35 eV above that."]}, "run_times": {"this_property": ["Our DFT code, r²SCAN+rVV10 single point with density of states (8 atoms, 147 k-points, 1,024-point k-mesh for the density of states): 16 s on 16 vCPUs (AMD EPYC)."]}}